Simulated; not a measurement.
{"formula": "RbPaPuO6", "space_group": "Imma", "property": "Bader charges", "method": {"name": "r²SCAN, with Bader's analysis of the density", "program": "our DFT code", "known_error": "In our tests on over 100 crystals, our DFT code's and VASP's mean charges of an element differed by 0.01 e in the median, and by about 0.3 e at most, in perchlorates, where our DFT code's match a calculation with all the electrons."}, "notes": ["Sites are numbered by element in the order of the structure's list, and are given only where an element's atoms differ by 0.05 e or more.", "A Bader charge is not an oxidation state: in a salt it's usually smaller, and in an alloy it also counts how the atoms share the space.", "Our own script averages the atoms' charges, and gives any maximum of the density on a bond between two like atoms of a non-metal or metalloid to those atoms.", "The values leave out spin–orbit coupling.", "The remaining notes are on the crystal's structure and ground state.", "Few compounds of Pa have been made, so a missing competing phase is likelier than usual.", "A partly filled 5f shell has several states in r²SCAN, and a calculation can end in one that is up to 0.1 eV per atom above the lowest, with another gap and another ranking of the magnetic orders.", "r²SCAN puts the filled 5f levels of plutonium too high and the empty ones too low, so the real gap may be much wider than r²SCAN's, as it was by 1.5 to 2 eV in our tests of three dioxides.", "The ground state's band edges weren't searched for again with spin–orbit coupling, so its gap with that may be too wide. The ground state's two gaps alone don't show whether spin–orbit coupling has inverted the bands.", "r²SCAN can choose the wrong magnetic order, or give one to a crystal that really has none."], "caution": "The crystal's structure or ground state is in some doubt; see the notes after the results.", "structure": {"cell": {"a": 7.924, "b": 7.95, "c": 11.062}, "sites": [["Rb", "4e", 0, 0.25, 0.5986], ["Pa", "4a", 0, 0, 0], ["Pu", "4c", 0.25, 0.25, 0.25], ["O", "4e", 0, 0.25, 0.3131], ["O", "4e", 0, 0.25, 0.9303], ["O", "16j", 0.2001, 0.0663, 0.127]], "relaxed_in": "r²SCAN", "starting_structure": "a calculated one from the Alexandria database"}, "values": {"mean_charges_e": {"Rb": 0.93, "Pa": 3.0, "Pu": 2.71, "O": -1.11}, "charges_of_unlike_sites_e": {"O1": -1.05, "O2": -1.21, "O3": -1.1}, "mean_basin_volumes_Å3": {"Rb": 33.0, "Pa": 15.9, "Pu": 13.9, "O": 17.8}}, "ground_state": {"method": "r²SCAN", "program": "our DFT code", "energy_above_hull_meV_per_atom": 106, "magnetic_order": "antiferromagnetic"}, "notes_on_the_results": {"notes": ["The basins leave out 3% of the cell, where the density is under 0.001 electrons per bohr³.", "The remaining notes are on the crystal's structure and ground state.", "The crystal's relaxation moved far from the starting structure.", "The ground state's moments on plutonium are the spins alone, without the orbital moments that spin–orbit coupling brings. The real moments on plutonium, and their order, may be quite different, or they may vanish."]}, "run_times": {"this_property": ["Our DFT code, r²SCAN single point with Bader charges (36 atoms, 64 k-points, spin-polarised): 8.2 min on 16 vCPUs (AMD EPYC)."]}}